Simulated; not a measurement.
{"formula": "MnCuAs", "space_group": "P4/nmm", "property": "plasma frequency and Fermi velocity", "method": {"name": "r²SCAN", "program": "The DFT code and BoltzTraP2 26.3.1", "known_error": "In our tests on 28 metals, its plasma frequencies missed the measured ones by 13% in the median and were mostly too high, most of all in the magnets Fe and FeSn, at 1.7 and 2.6 times the measured."}, "notes": ["BoltzTraP2 interpolated the bands from 495 irreducible k-points. The sums over the Fermi surface are at 300 K, without spin–orbit coupling. The plasma frequency is Drude's, unscreened. All electrons are taken to have one mean free path λ, which isn't calculated. Correlations that make electrons heavier are left out.", "These are the figures of the magnetic order that is given, and can change much with that order.", "The remaining notes are on the crystal's structure and ground state.", "r²SCAN can give a metal moments that are too large, or that the real one lacks, and can choose the wrong order.", "r²SCAN's large moments on Mn made several metals' volumes over 5% too large in our tests."], "values": {"plasma_frequency_eV": 2.13, "rms_fermi_velocity_1e5_m_per_s": 4.58, "resistivity_times_mean_free_path_1e-16_ohm_m2": 51.4, "lowest_plasma_frequency_eV": 0.89, "highest_plasma_frequency_eV": 2.54, "resistivity_times_mean_free_path_along_best_axis_1e-16_ohm_m2": 36.7, "resistivity_times_mean_free_path_along_worst_axis_1e-16_ohm_m2": 253}, "structure": {"origin_choice": 2, "cell": {"a": 3.804, "c": 6.266}, "sites": [["Mn", "2c", 0.25, 0.25, 0.3395], ["Cu", "2a", 0.75, 0.25, 0], ["As", "2c", 0.25, 0.25, 0.7376]], "relaxed_in": "r²SCAN", "starting_structure": "a calculated one from the Materials Project"}, "ground_state": {"method": "r²SCAN", "program": "dft", "energy_above_hull_meV_per_atom": 54, "magnetic_order": "antiferromagnetic"}, "notes_on_the_results": {"notes": ["The plasma frequency is 2.54 eV in the ab plane and 0.89 along c, with a root mean square of 2.13. On their own k-mesh, these sums have 0.13 states per eV and atom at the Fermi level.", "The resistivity times λ is 36.7 × 10⁻¹⁶ Ω m² in the ab plane and 253 along c, with a harmonic mean of 51.4."]}, "run_times": {"this_property": ["r²SCAN single point with band energies (6 atoms, 968 k-points, bands at 90 k-points, spin-polarised): 35 s on 4 vCPUs (AMD EPYC).", "r²SCAN single point with band energies, 4 runs (6 atoms, 968 k-points, spin-polarised): from 18 s (bands at 220 k-points) to 25 s (bands at 320 k-points) on 16 vCPUs (AMD EPYC), summing to 84 s.", "BoltzTraP2, band interpolation and Boltzmann transport, 3 runs (6 atoms, 10 bands): from 6 s (90 irreducible k-points) to 8 s (495 irreducible k-points) on 4 vCPUs (AMD EPYC), summing to 20 s.", "Together these used 26 vCPU-minutes."]}}